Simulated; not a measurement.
{"formula": "CsLiSbCl6", "space_group": "P312", "property": "Mössbauer parameters", "of": {"nucleus": "121Sb"}, "method": {"name": "r²SCAN+rVV10", "program": "dft", "known_error": "In our tests its isomer shifts missed 16 measured ones by 0.5 mm/s on average, and its quadrupole couplings missed 83 measured ones of various elements, three of them Sb's, by 10% in the median."}, "notes": ["The parameters are for atoms at rest. Velocities are for the γ ray of 37.13 keV. The coupling is eQVzz, for the ground level's tabulated quadrupole moment Q of −543 mb (Stone, IAEA, INDC(NDS)-0833, 2021).", "The hyperfine field rests on the calculated magnetic order, leaves out its orbital and dipolar parts, and isn't given as a value. At Sb in Pd₂MnSb it was 15% too large (Phys. Rev. C 13, OSTI 7362589).", "The isomer shift is against InSb, from the density at the nucleus by a straight line that is fitted to the measured shifts of 16 sites. In our tests that line put InSb itself at +0.47 mm/s, and not at zero. How well it ranks similar crystals hasn't been tested.", "Spin–orbit coupling is left out, which can move the gradients at and beside Sb. In our tests it moved some heavy elements' by next to nothing, and Bi's in Bi₂Se₃ by over half.", "The gradients are those of the magnetic state, whose order, uneven filling of the orbitals or slight distortion can give a site a gradient or an asymmetry that the structure's symmetry forbids.", "The remaining notes are on the crystal's structure and ground state.", "r²SCAN+rVV10 can choose the wrong magnetic order, or give one to a crystal that really has none."], "caution": "The crystal's structure or ground state is in some doubt; see the notes after the results.", "structure": {"cell": {"a": 6.533, "c": 7.801}, "sites": [["Cs", "1a", 0, 0, 0], ["Li", "1d", "1/3", "2/3", 0.5], ["Sb", "1f", "2/3", "1/3", 0.5], ["Cl", "6l", 0.3674, 0.0029, 0.6861]], "relaxed_in": "r²SCAN+rVV10", "starting_structure": "a calculated one from the Alexandria database"}, "values": {"sites": {"Sb": {"isomer_shift_mm_per_s": -4.26, "quadrupole_coupling_mm_per_s": 0.16, "Vzz_1e21_V_per_m2": -0.37, "asymmetry": 0, "Vzz_axis": "along c", "contact_hyperfine_field_T": null}}}, "ground_state": {"method": "r²SCAN+rVV10", "program": "dft", "energy_above_hull_meV_per_atom": 94, "magnetic_order": "antiferromagnetic", "kind_of_order_is_decided_in_this_method": false}, "notes_on_the_results": {"notes": ["At Sb the calculation gives a contact hyperfine field of size 657.1 T.", "By Löwdin's projections, Sb's valence shell holds 1.66 s and 2.04 p electrons, of which the p orbital along the axis of Vzz holds 0.68 electrons, and the two across it 0.68 each on average. These counts move charge from anions to cations, so they compare only between sites with like neighbours, and to about 0.03 electron. In our tests an imbalance of under 0.2 electron followed the gradient poorly. In a few test crystals an s electron was worth about −19 mm/s of shift, and a p electron +1.", "The remaining notes are on the crystal's structure and ground state.", "The magnetic order is undecided, since the lowest states are too close to rank with confidence.", "The gap depends on the order: in r²SCAN+rVV10 and on the same k-points, another state, with a net moment of 1.0 μB per formula unit, has a gap that is 0.12 eV narrower.", "In r²SCAN+rVV10, a gap as narrow as this crystal's is often half the real one, or less.", "By the formula's charges, its Sb has a partly filled s shell, so in the real crystal those ions may split into two valences, and have no moments. In our tests the lowest forms of BaBiO₃, SrBiO₃ and BiO₂ had two Bi sites and no moments."]}, "run_times": {"this_property": ["r²SCAN+rVV10 single point with electric field gradients (18 atoms, 75 k-points, spin-polarised): 38 s on 16 vCPUs (Intel Xeon).", "r²SCAN+rVV10 single point (18 atoms, 75 k-points, spin-polarised): 50 s on 16 vCPUs (Intel Xeon).", "Together these used 23 vCPU-minutes."]}}